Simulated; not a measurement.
{"formula": "KNbI3Cl3", "space_group": "R3m", "property": "band gap", "method": {"name": "HSE06, without phonons or spin–orbit coupling, but for the values that name the coupling", "program": "dft", "known_error": "We have no test on such crystals, and in our tests on other compounds of early transition metals HSE06 was usually wider than the measured gap, mostly an edge of absorption, by 0.4 to 1.0 eV."}, "notes": ["The change that spin–orbit coupling makes to the gap is from HSE06 made self-consistent with it.", "Coordinates of k are in the reciprocal axes of the conventional cell."], "caution": "The crystal's structure or ground state is in some doubt; see the notes after the results.", "values": {"band_gap_eV": 1.44, "gap_type": "direct", "valence_top_at": "Γ", "conduction_bottom_at": "Γ", "least_direct_gap_eV": 1.44, "band_gap_with_spin_orbit_eV": 1.18, "least_direct_gap_with_spin_orbit_eV": 1.18}, "structure": {"cell": {"a": 7.779, "c": 17.667}, "sites": [["K", "3a", 0, 0, 0], ["Nb", "3a", 0, 0, 0.2361], ["I", "9b", 0.1659, 0.8341, 0.3271], ["Cl", "9b", 0.1887, 0.8113, 0.8264]], "relaxed_in": "r²SCAN+rVV10", "starting_structure": "a calculated one, made by putting other elements into a structure from the Materials Project or the Crystallography Open Database and relaxing it with the learned potential PET-OMat"}, "ground_state": {"method": "r²SCAN+rVV10", "program": "dft", "energy_above_hull_meV_per_atom": 74, "band_gap_eV": 0.9, "band_gap_with_spin_orbit_eV": 0.67, "magnetic_order": "none"}, "notes_on_the_results": {"notes": ["The conduction bands are as low at the zone-boundary point k = (0, 0.5, 1), to within 0.01 eV.", "The remaining notes are on the crystal's structure and ground state.", "The crystal's relaxation moved far from the starting structure."]}, "run_times": {"this_property": ["HSE06 single point (8 atoms, 4×4×4 k-mesh): 33 s on 16 vCPUs (Intel Xeon).", "HSE06 single point with band energies (8 atoms, 16 k-points, bands at 1 k-point): 18 s on 16 vCPUs (Intel Xeon).", "HSE06+SOC single point with band energies (8 atoms, 16 k-points, bands at 1 k-point): 2.5 min on 16 vCPUs (Intel Xeon).", "Together these used 53 vCPU-minutes."]}}